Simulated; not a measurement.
{"fragment": "NO", "formula": "NO", "covered_by": "CH2CHCH2*, 3 in the cell, or 2.9 a nm²", "face": "Ir(111)", "about": "Part of a network of reactions for the thermal atomic layer deposition of Ir on itself. The slab was cut from the crystal at rev-vdW-DF2's lattice (a = 3.859 Å), and is 11.1 Å thick, with its lowest 67% of atoms held. In rev-vdW-DF2's tests of this slab with Cl, CO and an adatom, a finer k-mesh than the energies' moved an energy of adsorption by up to 0.02 eV (1.0%), a wider cell (where the site was the same) by 0.05 eV (2.3%), and more held layers by 0.06 eV (2.9%), where the percentages are of those energies' mean size.", "method": "Plane-wave PAW DFT in our DFT code. rev-vdW-DF2 made the structures and vibrations, from starts that learned potentials proposed, and r²SCAN+rVV10, optB88-vdW and RPBE are single points on those structures. optB88-vdW is close kin to rev-vdW-DF2, so their agreement shows little. RPBE has no dispersion, so it binds large fragments too weakly, to the slab and to each other. A star marks what is adsorbed. Energies are electronic, with no zero-point energy unless they say so. PET-MAD ran with D3 dispersion. The slab is Ir96, with its lowest 64 atoms held, in a cell of 1.03 nm² by 27.5 Å, with a dipole correction. Its k-mesh is 2×2 shifted for structures and 3×3 shifted for energies, which are extrapolated from a Gaussian smearing of 0.2 eV. Each energy had a search for lower electronic states. rev-vdW-DF2's also tested for a magnet, and the other methods have spin only where it found one. In a bond or a structure the slab's atoms are marked (s) and the layer's (l), and z is from the slab's highest atom under the layer alone. Atoms count as bonded within 1.22 times the sum of their covalent radii plus 0.1 Å, and hollows of different stacking aren't told apart. Wavenumbers are with the slab held still, so by the reduced mass the stretch of a bond to one of its atoms is too low, by up to about half where that atom is much the lighter. The layer is held still too, so the stretch of a heavy atom's bond to one of its light atoms can be several times too low. The layer's copies are spectators, and whatever the equation names is added to them. Every structure has that same count, which stay whole on the slab but are arranged anew, and its energy is taken against the layer alone, as its own search arranged it, which needn't be the lowest way. What is added can squeeze the spectators into the rest of a small cell, which can cost more than on a wide face at this coverage. Only a metal atom that is added, bare or in a complex, may bond to spectators, and not if one of its ligands is their like. Any other bond to one counts as another species, and so as another step. Whether such a layer would form, or last at a process's temperature, isn't tested here.", "the_layer_alone_in_rev-vdW-DF2": {"copies_by_their_bonds": {"C to 1 Ir (×3)": 3}}, "known_errors": ["Against 9 binding energies of H, O and small molecules on Ru, Rh and Ir, derived from measurements, the mean absolute error was 0.33 eV (29% of the mean size) in rev-vdW-DF2, 0.49 (43%) in r²SCAN+rVV10, 0.33 (29%) in optB88-vdW and 0.29 (25%) in RPBE. In rev-vdW-DF2, all of them were too strong. RPBE's error is mostly that of NH₃ and two alkanes, which it binds too weakly or not at all. In rev-vdW-DF2, 7 differences between them of over 0.2 eV (0.61 on average) were 25% off, and 100% had the right sign. So rev-vdW-DF2 missed our pass mark (0.2 eV and 25%, with differences under 50% off and 85% right in sign). Trends between faces are barely tested. No measured case had a halogen, a precursor or a large ligand, or was on Mo or a compound.", "That check is of clean faces. Among spectators only two values were checked, water's binding among O on Ru and CO's barrier to burning among O on Rh (with 0.44 of a layer, against the measured 0.5), and the mean absolute error was 0.18 eV (20% of the mean size) in rev-vdW-DF2, 0.33 (37%) in r²SCAN+rVV10, 0.18 (21%) in optB88-vdW and 0.27 (30%) in RPBE. These are too few for a pass.", "A lower arrangement may exist. A fragment that is no step's reactant has seldom had such a start.", "Of 161 random states and tops on covered faces, a search twice as long from another seed found one lower by over 0.1 eV for 29 (18%), by 1.12 eV at most, and only a higher one for 25. It found one for 1 of the 2 that had none.", "In 14 random cases with no spin in the narrower cells, VASP's r²SCAN+rVV10 gave the saddles' heights over their two ends within 0.008 eV of this program's on average (1.0% of their mean size), and 0.04 eV at worst."], "search": "The learned potential PET-MAD relaxed 72 starts, and then 32 changes to the lowest. Some were set aside, as it bonded to a spectator (4 starts). Another learned potential relaxed the lowest again. DFT relaxed 5 of the proposed structures.", "reaction": "NO(g) → NO*", "its_energy_eV": {"covered": {"rev-vdW-DF2": -2.34, "r²SCAN+rVV10": -2.39, "optB88-vdW": -2.25, "RPBE": -1.42, "range": "0.97 eV, 46% of their mean size (0.14 eV without RPBE)", "signs": "agree"}, "clean": {"rev-vdW-DF2": -2.24, "r²SCAN+rVV10": -2.26, "optB88-vdW": -2.15, "RPBE": -1.55}}, "rise_from_the_clean_face_eV": {"rev-vdW-DF2": -0.11, "r²SCAN+rVV10": -0.13, "optB88-vdW": -0.11, "RPBE": 0.12, "range": "0.25 eV, 213% of their mean size (0.02 eV without RPBE)", "signs": "differ, but only by RPBE's"}, "in_rev-vdW-DF2": {"bonded": "N to 3 Ir", "bonded_on_the_clean_face": "N to 3 Ir", "bonds_to_the_slab_Å": {"N1–Ir(s)": [2.05, 2.07, 2.08]}, "own_bonds_Å": {"N1–O2": 1.24}, "bader_charge_e": -0.68, "bader_charges_e": {"N1": -0.2, "O2": -0.48}, "work_function_eV": {"the_layer_alone": 4.14, "with_it": 4.41}, "wavenumbers_cm-1": "183 189 349 437 445 1339", "to_the_nearest_spectators_Å": ["O2–H(l) 2.29", "O2–H(l) 2.30", "O2–H(l) 2.52"], "structure_Å": "N1 0.00 0.00 1.11; O2 0.00 -0.02 2.35; Ir(s) 0.01 1.60 -0.20; Ir(s) 1.35 -0.81 -0.21; Ir(s) -1.41 -0.75 -0.22; H(l) 2.07 0.96 2.39; H(l) -1.85 1.35 2.37; H(l) 0.25 -2.53 2.45"}, "run_times": ["a search for a fragment's layers with the learned potential PET-MAD (152 atoms): 3,305 s on 16 vCPUs (AMD EPYC).", "anneals by molecular dynamics, and relaxations with a learned potential, and not DFT (120 atoms): 92 s on one shared H100.", "relaxations with a learned potential, and not DFT, 2 runs (120 to 122 atoms): 1 to 2 s each on one shared H100.", "rev-vdW-DF2 relaxation of a slab in our DFT code, 9 runs (120 to 122 atoms): 122 to 600 s each on 16 vCPUs (AMD EPYC, Intel Xeon).", "rev-vdW-DF2 single point on a slab in our DFT code, with a search for lower electronic states, 4 runs (120 to 122 atoms): 62 to 749 s each on 16 vCPUs (AMD EPYC).", "a search for a fragment's poses with the learned potential PET-MAD (98 atoms): 179 s on 16 vCPUs (AMD EPYC).", "a search for a fragment's poses among spectators with the learned potential PET-MAD (122 atoms): 495 s on 16 vCPUs (Intel Xeon).", "r²SCAN+rVV10 single point on a slab in our DFT code, with a search for lower electronic states, 2 runs (120 to 122 atoms): 302 to 332 s each on 16 vCPUs (AMD EPYC).", "optB88-vdW single point on a slab in our DFT code, with a search for lower electronic states, 2 runs (120 to 122 atoms): 81 to 169 s each on 16 vCPUs (AMD EPYC, Intel Xeon).", "RPBE single point on a slab in our DFT code, with a search for lower electronic states, 2 runs (120 to 122 atoms): 70 to 95 s each on 16 vCPUs (AMD EPYC).", "rev-vdW-DF2 force constants of an adsorbate by finite differences in our DFT code (122 atoms): 308 s on 16 vCPUs (AMD EPYC)."]}